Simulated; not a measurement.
{"formula": "Ta7P4", "space_group": "C2/m", "property": "electric field gradients and quadrupole couplings", "method": {"name": "r²SCAN", "program": "dft", "known_error": "In our tests on 74 crystals, 83 quadrupole couplings of various elements lay typically 10% from the measured ones, and within 25% four times in five, though small ones can be far off."}, "notes": ["The gradients are for atoms at rest. Vzz is the tensor's principal value of largest size. A coupling is the size of eQVzz/h, for the isotope's tabulated quadrupole moment Q (Stone, IAEA, INDC(NDS)-0833, 2021). A site's number counts its element's sites in the structure's order.", "Spin–orbit coupling is left out, which can move the gradients at and beside Ta. In our tests it moved some heavy elements' by next to nothing, and Bi's in Bi₂Se₃ by over half."], "caution": "Some of these results are doubtful; see the notes after them.", "structure": {"cell": {"a": 14.954, "b": 3.416, "c": 13.83, "beta": 104.74}, "sites": [["Ta", "2a", 0, 0, 0], ["Ta", "2d", 0, 0.5, 0.5], ["Ta", "4i", 0.0042, 0, 0.6672], ["Ta", "4i", 0.1751, 0, 0.5387], ["Ta", "4i", 0.1953, 0, 0.3131], ["Ta", "4i", 0.2109, 0, 0.8037], ["Ta", "4i", 0.3365, 0, 0.0265], ["Ta", "4i", 0.4316, 0, 0.8263], ["P", "4i", 0.0647, 0, 0.8504], ["P", "4i", 0.1724, 0, 0.1132], ["P", "4i", 0.3688, 0, 0.3341], ["P", "4i", 0.3748, 0, 0.6019]], "relaxed_in": "r²SCAN", "starting_structure": "a guess, made by putting other elements into another crystal's structure, and relaxing or resizing it with learned potentials"}, "values": {"sites": {"Ta1": {"Vzz_1e21_V_per_m2": 12.7, "asymmetry": 0.55, "Vzz_axis": "at 68° to its shortest bond (to P)", "isotope": "181Ta", "quadrupole_coupling_size_MHz": 972, "highest_NQR_line_MHz": 202}, "Ta2": {"Vzz_1e21_V_per_m2": 13.7, "asymmetry": 0.78, "Vzz_axis": "at 44° to its shortest bond (to P)", "isotope": "181Ta", "quadrupole_coupling_size_MHz": 1049, "highest_NQR_line_MHz": 210}, "Ta3": {"Vzz_1e21_V_per_m2": -11.9, "asymmetry": 0.45, "Vzz_axis": "along c", "isotope": "181Ta", "quadrupole_coupling_size_MHz": 915, "highest_NQR_line_MHz": 192}, "Ta4": {"Vzz_1e21_V_per_m2": 4.95, "asymmetry": 0.31, "Vzz_axis": "at 65° to its shortest bond (to P)", "isotope": "181Ta", "quadrupole_coupling_size_MHz": 380, "highest_NQR_line_MHz": 80.5}, "Ta5": {"Vzz_1e21_V_per_m2": 8.65, "asymmetry": 0.85, "Vzz_axis": "along c (towards a neighbouring P)", "isotope": "181Ta", "quadrupole_coupling_size_MHz": 663, "highest_NQR_line_MHz": 131}, "Ta6": {"Vzz_1e21_V_per_m2": -16.1, "asymmetry": 0.16, "Vzz_axis": "towards a neighbouring P", "isotope": "181Ta", "quadrupole_coupling_size_MHz": 1234, "highest_NQR_line_MHz": 264}, "Ta7": {"Vzz_1e21_V_per_m2": -7.53, "asymmetry": 0.37, "Vzz_axis": "at 60° to its shortest bond (to P)", "isotope": "181Ta", "quadrupole_coupling_size_MHz": 577, "highest_NQR_line_MHz": 122}, "Ta8": {"Vzz_1e21_V_per_m2": -9.01, "asymmetry": 0.7, "Vzz_axis": "at 56° to its shortest bond (to P)", "isotope": "181Ta", "quadrupole_coupling_size_MHz": 690, "highest_NQR_line_MHz": 140}, "P1": {"Vzz_1e21_V_per_m2": -1.59, "asymmetry": 0.57}, "P2": {"Vzz_1e21_V_per_m2": -3.15, "asymmetry": 0.95}, "P3": {"Vzz_1e21_V_per_m2": 0.75, "asymmetry": 0.04}, "P4": {"Vzz_1e21_V_per_m2": 3.18, "asymmetry": 0.85}}}, "ground_state": {"method": "r²SCAN", "program": "dft", "energy_above_hull_meV_per_atom": 33, "magnetic_order": "none"}, "notes_on_the_results": {"notes": ["By Löwdin's projections, Ta1's d orbitals hold 4.23 electrons, and dxy + dx²−y² − (dxz + dyz)/2 − dz² is +0.06, with z along the axis of Vzz; Ta2's d orbitals hold 4.21 electrons, and dxy + dx²−y² − (dxz + dyz)/2 − dz² is +0.11, with z along the axis of Vzz; Ta6's d orbitals hold 4.31 electrons, and dxy + dx²−y² − (dxz + dyz)/2 − dz² is −0.15, with z along the axis of Vzz. These counts move charge from anions to cations, so they compare only between sites with like neighbours, and to about 0.03 electron. A positive imbalance makes Vzz more positive, but uneven p orbitals, which aren't counted, often outweigh it.", "At P1, P2, P3 and P4, a coarser mesh of k-points may change the gradient by up to a quarter, or by 0.04 × 10²¹ V/m² where it is small.", "Where the asymmetry is near 1, Vzz's sign and axis say little."]}, "run_times": {"this_property": ["r²SCAN single point with electric field gradients, 2 runs (22 atoms): 22 s (640 k-points) and 44 s (324 k-points) on 16 vCPUs.", "r²SCAN single point (22 atoms, 324 k-points): 26 s on 16 vCPUs (AMD EPYC).", "Together these used 25 vCPU-minutes."]}}